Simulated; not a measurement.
{"series": "added O, on bare Ag(111)", "what_changes": "the coverage", "about": "These values are gathered from the members' own records, and the series may have further members that aren't given here. A pair of members is compared in the methods that have both. The methods disagree on it if two put it in opposite orders, each by more than any stated margin, and it's otherwise too close to tell if one is within that margin. Signs are counted likewise. A percentage is null where the mean size is within the margin. Agreement between methods doesn't show that they're right.", "quantities": [{"quantity": "the mean energy of 1/2 O₂(g) → O(surface), in eV"}, {"quantity": "the change of the work function, in eV", "methods_and_checks": [{"for": ["1.2 per nm², or 1/12 for each (1×1) cell of the unreconstructed face", "3.5 per nm², or 1/4 for each (1×1) cell of the unreconstructed face"], "about": "r²SCAN+rVV10, on the lowest structures that a search on learned potentials and DFT's relaxations found. A mean or a change counts from the starting surface. RPBE and rev-vdW-DF2 are single points on the r²SCAN+rVV10 structures and lattice, and of those only rev-vdW-DF2 has dispersion. The cell keeps the untreated lattice, so a modified layer can be strained. Energies have no zero-point, thermal or spin–orbit terms, and none is a barrier. Against measurements, r²SCAN+rVV10 overbound atoms on metals by a mean 12% of their bonds (28% for halogens), where RPBE erred by 5%, and its shifts of levels were off by 38%. Both missed our marks."}, {"for": ["4.6 per nm², or 1/3 for each (1×1) cell of the unreconstructed face", "6.9 per nm², or 1/2 for each (1×1) cell of the unreconstructed face", "10.4 per nm², or 3/4 for each (1×1) cell of the unreconstructed face", "13.9 per nm², or 1 for each (1×1) cell of the unreconstructed face", "20.8 per nm², or 3/2 for each (1×1) cell of the unreconstructed face", "27.8 per nm², or 2 for each (1×1) cell of the unreconstructed face"], "about": "r²SCAN+rVV10, on the lowest structures that a search on learned potentials and DFT's relaxations found. A mean or a change counts from the starting surface. RPBE and rev-vdW-DF2 are single points on the r²SCAN+rVV10 structures and lattice, and of those only rev-vdW-DF2 has dispersion. The cell keeps the untreated lattice, so a modified layer can be strained. Energies have no zero-point, thermal or spin–orbit terms, and none is a barrier. Against measurements, r²SCAN+rVV10 overbound atoms on metals by a mean 12% of their bonds (28% for halogens), where RPBE erred by 5%, and its shifts of levels were off by 38%. Both missed our marks. A rebuilt layer's shift of levels depends on the structure that its search ended in, which all the methods share. In 76 such layers a second search moved it by a mean 22% (0.24 eV) in r²SCAN+rVV10, and by up to 2 eV, with a change of sign. It moved 78 plain overlayers' shifts by a mean 4%, and seven of those by 0.05 to 0.5 eV."}], "members": [{"member": "1.2 per nm², or 1/12 for each (1×1) cell of the unreconstructed face", "r²SCAN+rVV10": 0.38, "RPBE": 0.37, "rev-vdW-DF2": 0.37}, {"member": "3.5 per nm², or 1/4 for each (1×1) cell of the unreconstructed face", "r²SCAN+rVV10": 1.18, "RPBE": 1.12, "rev-vdW-DF2": 1.1}, {"member": "4.6 per nm², or 1/3 for each (1×1) cell of the unreconstructed face", "r²SCAN+rVV10": 1.14, "RPBE": 1.09, "rev-vdW-DF2": 1.06}, {"member": "6.9 per nm², or 1/2 for each (1×1) cell of the unreconstructed face", "r²SCAN+rVV10": 0.48, "RPBE": 0.48, "rev-vdW-DF2": 0.47}, {"member": "10.4 per nm², or 3/4 for each (1×1) cell of the unreconstructed face", "r²SCAN+rVV10": 0.61, "RPBE": 0.54, "rev-vdW-DF2": 0.53}, {"member": "13.9 per nm², or 1 for each (1×1) cell of the unreconstructed face", "r²SCAN+rVV10": 0.82, "RPBE": 0.74, "rev-vdW-DF2": 0.75}, {"member": "20.8 per nm², or 3/2 for each (1×1) cell of the unreconstructed face", "note": "Its own record lists a doubt.", "r²SCAN+rVV10": 0.62, "RPBE": 0.54, "rev-vdW-DF2": 0.55}, {"member": "27.8 per nm², or 2 for each (1×1) cell of the unreconstructed face", "note": "Its own record lists a doubt.", "r²SCAN+rVV10": 1.17, "RPBE": 1.04, "rev-vdW-DF2": 1.03}], "agreement": {"margin": 0.03, "all methods": {"on_each_member's_sign": {"agree": 8, "disagree": 0}, "on_each_pair's_order": {"agree": 24, "disagree": 0, "too_close_to_tell": 4}}, "RPBE against r²SCAN+rVV10": {"on_each_member's_sign": {"agree": 8, "disagree": 0}, "on_each_pair's_order": {"agree": 24, "disagree": 0, "too_close_to_tell": 4}, "mean_difference": -0.06, "mean_absolute_difference_as_percent_of_the_mean_size": 7.5, "mean_absolute_difference_in_changes_between_members_as_percent_of_their_mean_size": 12.5}, "rev-vdW-DF2 against r²SCAN+rVV10": {"on_each_member's_sign": {"agree": 8, "disagree": 0}, "on_each_pair's_order": {"agree": 25, "disagree": 0, "too_close_to_tell": 3}, "mean_difference": -0.0675, "mean_absolute_difference_as_percent_of_the_mean_size": 8.4, "mean_absolute_difference_in_changes_between_members_as_percent_of_their_mean_size": 12.0}}}, {"quantity": "the energy to take off Ag(g), in eV", "methods_and_checks": ["r²SCAN+rVV10. Each value is one local removal from the lowest structure that a search found, with ligands from within 5 Å. What stays behind was only relaxed, so a value is an upper bound, and can jump by several eV between members with the atom that was within reach and how well its hole heals. All the methods share those structures, so their agreement doesn't make such a jump a trend in etching. None has been checked against a measurement. RPBE and rev-vdW-DF2 are single points on the r²SCAN+rVV10 structures and lattice, and of those only rev-vdW-DF2 has dispersion. The cell keeps the untreated lattice, so a modified layer can be strained. Energies have no zero-point, thermal or spin–orbit terms, and none is a barrier."], "members": [{"member": "1.2 per nm², or 1/12 for each (1×1) cell of the unreconstructed face", "note": "Bonds cut: 9 Ag–Ag and 1 Ag–O.", "r²SCAN+rVV10": 3.78, "RPBE": 2.43, "rev-vdW-DF2": 3.32}, {"member": "3.5 per nm², or 1/4 for each (1×1) cell of the unreconstructed face", "note": "Bonds cut: 9 Ag–Ag and 1 Ag–O. With the rest in its lowest known form it would be 3.49 eV in r²SCAN+rVV10.", "r²SCAN+rVV10": 3.7, "RPBE": 2.34, "rev-vdW-DF2": 3.25}, {"member": "4.6 per nm², or 1/3 for each (1×1) cell of the unreconstructed face", "note": "Bonds cut: 4 Ag–Ag and 2 Ag–O.", "r²SCAN+rVV10": 3.39, "RPBE": 2.21, "rev-vdW-DF2": 2.99}, {"member": "6.9 per nm², or 1/2 for each (1×1) cell of the unreconstructed face", "note": "Bonds cut: 7 Ag–Ag and 2 Ag–O.", "r²SCAN+rVV10": 3.39, "RPBE": 1.96, "rev-vdW-DF2": 2.91}, {"member": "10.4 per nm², or 3/4 for each (1×1) cell of the unreconstructed face", "note": "Bonds cut: 4 Ag–Ag and 2 Ag–O.", "r²SCAN+rVV10": 3.47, "RPBE": 2.15, "rev-vdW-DF2": 2.91}, {"member": "13.9 per nm², or 1 for each (1×1) cell of the unreconstructed face", "note": "Bonds cut: 5 Ag–Ag and 2 Ag–O.", "r²SCAN+rVV10": 3.56, "RPBE": 2.08, "rev-vdW-DF2": 3.1}, {"member": "20.8 per nm², or 3/2 for each (1×1) cell of the unreconstructed face", "note": "Bonds cut: 8 Ag–Ag and 2 Ag–O. Its own record lists a doubt.", "r²SCAN+rVV10": 3.41, "RPBE": 1.72, "rev-vdW-DF2": 2.85}, {"member": "27.8 per nm², or 2 for each (1×1) cell of the unreconstructed face", "note": "Bonds cut: 6 Ag–Ag and 2 Ag–O. Its own record lists a doubt.", "r²SCAN+rVV10": 3.37, "RPBE": 2.15, "rev-vdW-DF2": 2.85}], "agreement": {"margin": 0.03, "all methods": {"on_each_member's_sign": {"agree": 8, "disagree": 0}, "on_each_pair's_order": {"agree": 16, "disagree": 6, "too_close_to_tell": 6}}, "RPBE against r²SCAN+rVV10": {"on_each_member's_sign": {"agree": 8, "disagree": 0}, "on_each_pair's_order": {"agree": 17, "disagree": 5, "too_close_to_tell": 6}, "mean_difference": -1.38, "mean_absolute_difference_as_percent_of_the_mean_size": 39.3, "mean_absolute_difference_in_changes_between_members_as_percent_of_their_mean_size": 104.4}, "rev-vdW-DF2 against r²SCAN+rVV10": {"on_each_member's_sign": {"agree": 8, "disagree": 0}, "on_each_pair's_order": {"agree": 20, "disagree": 1, "too_close_to_tell": 7}, "mean_difference": -0.486, "mean_absolute_difference_as_percent_of_the_mean_size": 13.9, "mean_absolute_difference_in_changes_between_members_as_percent_of_their_mean_size": 37.5}}}, {"quantity": "the energy to take off AgO(g), in eV", "methods_and_checks": ["r²SCAN+rVV10. Each value is one local removal from the lowest structure that a search found, with ligands from within 5 Å. What stays behind was only relaxed, so a value is an upper bound, and can jump by several eV between members with the atom that was within reach and how well its hole heals. All the methods share those structures, so their agreement doesn't make such a jump a trend in etching. None has been checked against a measurement. RPBE and rev-vdW-DF2 are single points on the r²SCAN+rVV10 structures and lattice, and of those only rev-vdW-DF2 has dispersion. The cell keeps the untreated lattice, so a modified layer can be strained. Energies have no zero-point, thermal or spin–orbit terms, and none is a barrier."], "members": [{"member": "1.2 per nm², or 1/12 for each (1×1) cell of the unreconstructed face", "note": "Bonds cut: 9 Ag–Ag and 3 Ag–O. It had none of its 1 ligand, and took 1 from other atoms.", "r²SCAN+rVV10": 5.1, "RPBE": 3.27, "rev-vdW-DF2": 4.6}, {"member": "3.5 per nm², or 1/4 for each (1×1) cell of the unreconstructed face", "note": "Bonds cut: 9 Ag–Ag and 3 Ag–O. It had none of its 1 ligand, and took 1 from other atoms.", "r²SCAN+rVV10": 4.65, "RPBE": 2.88, "rev-vdW-DF2": 4.2}, {"member": "4.6 per nm², or 1/3 for each (1×1) cell of the unreconstructed face", "note": "Bonds cut: 4 Ag–Ag and 3 Ag–O. It had 1 of its 1 ligand already.", "r²SCAN+rVV10": 4.58, "RPBE": 2.95, "rev-vdW-DF2": 4.15}, {"member": "6.9 per nm², or 1/2 for each (1×1) cell of the unreconstructed face", "note": "Bonds cut: 4 Ag–Ag and 4 Ag–O. It had 1 of its 1 ligand already.", "r²SCAN+rVV10": 4.57, "RPBE": 3.1, "rev-vdW-DF2": 4.16}, {"member": "10.4 per nm², or 3/4 for each (1×1) cell of the unreconstructed face", "note": "Bonds cut: 6 Ag–Ag and 5 Ag–O. It had 1 of its 1 ligand already.", "r²SCAN+rVV10": 4.44, "RPBE": 2.57, "rev-vdW-DF2": 3.98}, {"member": "13.9 per nm², or 1 for each (1×1) cell of the unreconstructed face", "note": "Bonds cut: 4 Ag–Ag and 3 Ag–O. It had 1 of its 1 ligand already.", "r²SCAN+rVV10": 4.96, "RPBE": 3.32, "rev-vdW-DF2": 4.48}, {"member": "20.8 per nm², or 3/2 for each (1×1) cell of the unreconstructed face", "note": "Bonds cut: 7 Ag–Ag and 5 Ag–O. It had 1 of its 1 ligand already. Its own record lists a doubt.", "r²SCAN+rVV10": 3.96, "RPBE": 2.51, "rev-vdW-DF2": 3.65}, {"member": "27.8 per nm², or 2 for each (1×1) cell of the unreconstructed face", "note": "Bonds cut: 2 Ag–Ag and 5 Ag–O. It had 1 of its 1 ligand already. Its own record lists a doubt.", "r²SCAN+rVV10": 4.78, "RPBE": 2.97, "rev-vdW-DF2": 4.33}], "agreement": {"margin": 0.03, "all methods": {"on_each_member's_sign": {"agree": 8, "disagree": 0}, "on_each_pair's_order": {"agree": 22, "disagree": 4, "too_close_to_tell": 2}}, "RPBE against r²SCAN+rVV10": {"on_each_member's_sign": {"agree": 8, "disagree": 0}, "on_each_pair's_order": {"agree": 22, "disagree": 4, "too_close_to_tell": 2}, "mean_difference": -1.68, "mean_absolute_difference_as_percent_of_the_mean_size": 36.4, "mean_absolute_difference_in_changes_between_members_as_percent_of_their_mean_size": 48.0}, "rev-vdW-DF2 against r²SCAN+rVV10": {"on_each_member's_sign": {"agree": 8, "disagree": 0}, "on_each_pair's_order": {"agree": 27, "disagree": 0, "too_close_to_tell": 1}, "mean_difference": -0.436, "mean_absolute_difference_as_percent_of_the_mean_size": 9.4, "mean_absolute_difference_in_changes_between_members_as_percent_of_their_mean_size": 15.7}}}]}